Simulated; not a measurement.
{"formula": "YScO3", "space_group": "R-3", "property": "surface energy and band edges", "of": {"face": "(0 1 -1 2)", "termination": "O, with O at 0.13 Å and Y at 0.35 Å beneath it as cut"}, "method": {"name": "r²SCAN on a slab, with HSE06 for the band edges that are marked so", "program": "dft", "known_error": "In our tests on ten faces, ionisation energies were on average 0.4 eV off in HSE06 and 0.8 in r²SCAN, and up to 1.1 and 1.7 too low (MgO), and seven faces' affinities 0.3 and 0.4 eV off on average, and up to 0.9 and 1.2; the surface energy is untested."}, "notes": ["The band edges are the crystal's own, and leave out the face's states in the gap.", "The cut breaks 6.2 Sc–O (2.09 Å) and 6.2 Y–O (2.21 Å) bonds per nm², for the two new faces together.", "The slab is bare and stoichiometric. A learned potential (PET-OMat) chose its cut and starting positions, from which r²SCAN relaxed it, with its middle held. A reconstruction may have been missed.", "The remaining notes are on the crystal's structure and ground state.", "The gap in r²SCAN is typically 20 to 30% too narrow, by our tests."], "caution": "Some of these results are doubtful; see the notes after them.", "structure": {"cell": {"a": 5.542, "c": 14.709}, "sites": [["Y", "6c", 0, 0, 0.1376], ["Sc", "6c", 0, 0, 0.3521], ["O", "18f", 0.0211, 0.3056, 0.253]], "relaxed_in": "r²SCAN", "starting_structure": "a calculated one from the Open Quantum Materials Database", "slab": {"atoms": 50, "thickness_A": 20.1, "surface_cell": {"a": 5.54, "b": 5.85, "gamma": 90.0}}}, "values": {"surface_energy_J_per_m2": 1.23, "ionisation_energy_eV": 5.39, "electron_affinity_eV": 0.39, "ionisation_energy_hse06_eV": 6.09, "electron_affinity_hse06_eV": -0.13, "gap_at_face_eV": 4.11, "filled_surface_states_above_valence_top_eV": 0.36, "empty_surface_states_below_conduction_bottom_eV": 0.54, "tensile_surface_stress_averaged_over_directions_N_per_m": 0.2, "outer_atoms_move_out_from_slab_middle_A": {"O": -0.12}}, "ground_state": {"method": "r²SCAN", "program": "dft", "energy_above_hull_meV_per_atom": 61, "magnetic_order": "none"}, "notes_on_the_results": {"notes": ["The lowest of the face's empty states lies only 0.93 eV under the vacuum level, and so may reach well outside the face.", "The remaining notes are on the crystal's structure and ground state.", "Another structure of this formula, one from the Materials Project in space group Pnma, lies 46 meV per atom below the crystal."]}, "run_times": {"this_property": ["The learned potential PET-OMat, first guess at the structure, which DFT may not use (10 atoms): 11 s on 4 vCPUs (AMD EPYC).", "The learned potential PET-OMat, screening and relaxations of candidate slabs, 3 runs (at most 128 atoms): from 28 s (1 face) to 4.5 min (14 faces) on 16 vCPUs, summing to 6.0 min.", "r²SCAN relaxation in a fixed cell, 8 runs (9 k-points, cell with vacuum): from 10 s (30 atoms, 6 steps) to 23 s (50 atoms, 7 steps) on 16 vCPUs, summing to 2.1 min.", "r²SCAN single point, 6 runs (16 k-points, cell with vacuum): from 10 s to 28 s (both of those: 50 atoms) on 16 vCPUs (AMD EPYC), summing to 94 s.", "r²SCAN single point, 9 runs: from 9 s (10 atoms, 80 k-points) to 20 s (30 atoms, 16 k-points, cell with vacuum) on 4 vCPUs (AMD EPYC), summing to 2.2 min.", "r²SCAN single point with band energies, 4 runs (50 atoms, 16 k-points, cell with vacuum): from 19 s (bands at 14 k-points) to 53 s (bands at 38 k-points) on 16 vCPUs (AMD EPYC), summing to 2.4 min.", "r²SCAN single point with band energies, 2 runs (10 atoms, bands at 1 k-point): 5 s (50 k-points) and 6 s (4×4×4 k-mesh) on 4 vCPUs (AMD EPYC).", "HSE06 single point with band energies (10 atoms, 50 k-points, bands at 3 k-points): 13 s on 16 vCPUs (AMD EPYC).", "HSE06 single point, 4 runs (30 atoms, 9 k-points, cell with vacuum): 25 to 32 s each on 16 vCPUs (AMD EPYC), summing to 1.9 min.", "Together these used 3.9 vCPU-hours.", "These runs were for 4 cuts of its faces together."]}}